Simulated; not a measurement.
{"formula": "BaAl4O7", "space_group": "C2/c", "property": "surface energy and band edges", "of": {"face": "(1 1 0)", "termination": "AlO, with O at 0.24 Å beneath it as cut"}, "method": {"name": "r²SCAN on a slab, with HSE06 for the band edges that are marked so", "program": "dft", "known_error": "In our tests on ten faces, ionisation energies were on average 0.4 eV off in HSE06 and 0.8 in r²SCAN, and up to 1.1 and 1.7 too low (MgO), and seven faces' affinities 0.3 and 0.4 eV off on average, and up to 0.9 and 1.2; the surface energy is untested."}, "notes": ["The cut parts groups that share a corner in the crystal, and leaves the bridging O on only one of them. Such a face may bond again in a way that wasn't found, and lie much lower.", "The band edges are the crystal's own, and leave out the face's states in the gap.", "The cut breaks 9.0 Ba–O (2.74 to 2.90 Å) and 4.5 Al–O (1.73 Å) bonds per nm², for the two new faces together.", "The slab is bare and stoichiometric. A learned potential (PET-OMat) chose its cut and starting positions, from which r²SCAN relaxed it, with its middle held. A reconstruction may have been missed.", "The remaining notes are on the crystal's structure and ground state.", "The gap in r²SCAN is typically 20 to 30% too narrow, by our tests."], "structure": {"cell": {"a": 13.201, "b": 9.247, "c": 5.614, "beta": 104.46}, "sites": [["Ba", "4e", 0, 0.1977, 0.25], ["Al", "8f", 0.1239, 0.4351, 0.7849], ["Al", "8f", 0.1736, 0.085, 0.7943], ["O", "4e", 0, 0.4934, 0.25], ["O", "8f", 0.1246, 0.0287, 0.0413], ["O", "8f", 0.1336, 0.2582, 0.6976], ["O", "8f", 0.1878, 0.4488, 0.1092]], "relaxed_in": "r²SCAN", "starting_structure": "a guess, made by putting other elements into another crystal's structure, and relaxing or resizing it with learned potentials", "slab": {"atoms": 72, "thickness_A": 22.5, "surface_cell": {"a": 5.61, "b": 8.06, "gamma": 78.2}}}, "values": {"surface_energy_J_per_m2": 1.42, "ionisation_energy_eV": 5.56, "electron_affinity_eV": 1.22, "ionisation_energy_hse06_eV": 6.36, "electron_affinity_hse06_eV": 0.94, "gap_at_face_eV": 3.55, "filled_surface_states_above_valence_top_eV": 0.29, "empty_surface_states_below_conduction_bottom_eV": 0.51, "tensile_surface_stress_averaged_over_directions_N_per_m": 0.5, "outer_atoms_move_out_from_slab_middle_A": {"O": 0.04, "Al": -0.49}}, "ground_state": {"method": "r²SCAN", "program": "dft", "energy_above_hull_meV_per_atom": 17, "magnetic_order": "none"}, "run_times": {"this_property": ["The learned potential PET-OMat, first guess at the structure, which DFT may not use (24 atoms): 10 s on 4 vCPUs (AMD EPYC).", "The learned potential PET-OMat, screening and relaxations of candidate slabs, 3 runs (at most 128 atoms): from 3.2 min (1 face) to 18 min (16 faces) on 16 vCPUs (AMD EPYC), summing to 24 min.", "r²SCAN relaxation in a fixed cell, 6 runs (cell with vacuum): from 16 s (48 atoms, 6 k-points, 5 steps) to 64 s (120 atoms, 4 k-points, 8 steps) on 16 vCPUs (AMD EPYC), summing to 3.0 min.", "r²SCAN single point, 9 runs (cell with vacuum): from 11 s (48 atoms, 12 k-points) to 40 s (120 atoms, 6 k-points) on 16 vCPUs (AMD EPYC), summing to 2.9 min.", "r²SCAN single point, 3 runs (24 atoms): from 15 s (45 k-points) to 20 s (42 k-points) on 4 vCPUs (AMD EPYC), summing to 54 s.", "r²SCAN single point with band energies, 3 runs (cell with vacuum): from 41 s (72 atoms, 12 k-points, bands at 29 k-points) to 81 s (120 atoms, 6 k-points, bands at 17 k-points) on 16 vCPUs (AMD EPYC), summing to 3.0 min.", "r²SCAN single point with band energies, 2 runs (24 atoms, bands at 1 k-point): 9 s (18 k-points) and 10 s (36 k-points) on 4 vCPUs (AMD EPYC).", "HSE06 single point with band energies (24 atoms, 18 k-points, bands at 3 k-points): 14 s on 16 vCPUs (AMD EPYC).", "HSE06 single point, 3 runs (cell with vacuum): from 37 s (48 atoms, 6 k-points) to 86 s (72 atoms, 4 k-points) on 16 vCPUs (AMD EPYC), summing to 2.7 min.", "Together these used 9.8 vCPU-hours.", "These runs were for 3 cuts of its faces together."]}}